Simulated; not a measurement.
{"formula": "Rb2LiPdF6", "space_group": "I4/mmm", "property": "magnetic ordering temperature, exchange couplings and magnons", "method": {"name": "r²SCAN fit to collinear orders' energies, with a classical Monte Carlo", "program": "The DFT code and UppASD 6.0.2", "known_error": "On insulators in our tests, it came within a quarter of the measured ordering temperature for 8 of 17, and was mostly too high."}, "notes": ["These values belong to the calculated collinear order, which may well not be the real one, and another order would have others.", "The couplings are from the energies of collinear orders, with the relaxed crystal held. 14 runs were made, in cells of up to 40 atoms. The k-meshes have 16 to 32 points.", "The model leaves out anisotropy, which can hold a collinear order against a small gain.", "The Curie–Weiss temperature is much rougher than an ordering temperature, and can have the wrong sign where couplings compete.", "A coupling's neighbours are the number of such pairs that an atom of its first site has, on average.", "With the same couplings, quantum spins S would have mean-field and Curie–Weiss temperatures (S + 1)/S times as large as these classical ones.", "The remaining notes are on the crystal's structure and ground state.", "r²SCAN can choose the wrong magnetic order, or give one to a crystal that really has none."], "caution": "Some of these results are doubtful; see the notes after them.", "structure": {"cell": {"a": 5.852, "c": 8.336}, "sites": [["Rb", "4d", 0, 0.5, 0.25], ["Li", "2a", 0, 0, 0], ["Pd", "2b", 0, 0, 0.5], ["F", "4e", 0, 0, 0.236], ["F", "8h", 0.262, 0.262, 0]], "relaxed_in": "r²SCAN", "starting_structure": "a calculated one from the Alexandria database"}, "values": {"neel_temperature_K": null, "mean_field_temperature_K": null, "curie_weiss_temperature_K": -5.6, "model_keeps_the_order": false, "magnon_bandwidth_meV": null, "mean_spins_with_what_they_induce_μB": {"Pd": 1.0}, "chief_couplings": [{"pair": "Pd–Pd", "distance_Å": 5.85, "neighbours": 4, "spins": "opposed", "J_meV": -0.02}, {"pair": "Pd–Pd", "distance_Å": 5.87, "neighbours": 4, "spins": "opposed", "J_meV": -0.18}, {"pair": "Pd–Pd", "distance_Å": 5.87, "neighbours": 4, "spins": "parallel", "J_meV": -0.16}, {"pair": "Pd–Pd", "distance_Å": 8.28, "neighbours": 2, "spins": "parallel", "J_meV": -0.02}, {"pair": "Pd–Pd", "distance_Å": 8.28, "neighbours": 2, "spins": "parallel", "J_meV": 0.0}]}, "ground_state": {"method": "r²SCAN", "program": "dft", "energy_above_hull_meV_per_atom": 13, "magnetic_order": "antiferromagnetic"}, "notes_on_the_results": {"notes": ["They are fitted to E = −Σ J e·e over pairs of unit vectors, so a positive J favours parallel spins. There are 5 couplings, out to 8.3 Å, which take in those of longer bonds. The fit misses the energies by 0.00 meV per spin, where those energies span 1.3 meV per spin. One of the orders lies 0.54 meV per spin below the calculated order.", "All of one atom's couplings add up to: Pd +0.12 meV. In such a sum each counts as positive where it favours this order. In the model, parallel spins lie 0.79 meV per spin above this order, with the structure held.", "Cooled in UppASD, the model ends in another collinear order, 0.54 meV per spin below this order. That gain is 89.6% of the cooled state's energy. In that state the Pd–Pd pairs at 5.85 Å that are opposed in this order have a mean cosine of +1.00, and the Pd–Pd pairs at 5.87 Å that are parallel in this order have a mean cosine of −1.00.", "In a classical Monte Carlo (UppASD) the cooled state orders at 3.5 K, against 4.7 K in mean field. Since that state isn't the collinear order that was calculated, neither of its temperatures is given as a value.", "The remaining notes are on the crystal's structure and ground state.", "Without a U, the gap in r²SCAN of a compound with moments on an open d shell can be several times too narrow."]}, "run_times": {"this_property": ["r²SCAN single point, 2 runs (20 atoms, 32 k-points, spin-polarised): 8 s each on 4 vCPUs (AMD EPYC).", "r²SCAN single point, 12 runs (40 atoms, spin-polarised): from 5 s to 19 s (both of those: 16 k-points) on 16 vCPUs, summing to 1.7 min.", "UppASD, classical Heisenberg Monte Carlo temperature scan with the model's ground state (2 spins and 16 couplings per cell, supercells of some thousands of spins): 19 s on 16 vCPUs (Intel Xeon).", "Together these used 34 vCPU-minutes."]}}